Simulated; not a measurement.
{"formula": "Ti3GeC2", "space_group": "P6_3/mmc", "property": "relaxed structure and ground state", "method": {"name": "rVV10", "program": "VASP 6.6.1", "in_general": "The crystal is relaxed with density functional theory in VASP, a plane-wave PAW code, using rVV10, a nonlocal van der Waals functional, with spin. DFT starts from a learned potential's guess (PET-MAD or PET-OMat) where that lies near the starting structure, and from the starting structure too where the guess goes far. A few collinear magnetic orders are tried wherever a moment survives, and the relaxation keeps the starting symmetry unless such an order lowers it. All this is at 0 K, for perfectly ordered crystals, without zero-point energy, spin–orbit coupling or a Hubbard U. VASP gives the energies, forces and stresses, and our own optimiser moves the atoms and the cell, with the stress corrected for the finite cutoff."}, "values": {"volume_Å3_per_atom": 12.58, "density_g_per_cm3": 5.29, "formation_energy_eV_per_atom": -0.797, "band_gap_eV": 0.0, "magnetic_order": "none"}, "structure": {"cell": {"a": 3.116, "c": 17.942}, "sites": [["Ti", "2a", 0, 0, 0], ["Ti", "4f", "1/3", "2/3", 0.1324], ["Ge", "2b", 0, 0, 0.25], ["C", "4f", "1/3", "2/3", 0.5719]], "relaxed_in": "rVV10", "starting_structure": "a calculated one from the Materials Project", "before_relaxation": {"space_group": "P6_3/mmc", "cell": {"a": 3.092, "c": 17.814}, "sites": [["Ti", "2a", 0, 0, 0], ["Ti", "4f", "1/3", "2/3", 0.133], ["Ge", "2b", 0, 0, 0.25], ["C", "4f", "1/3", "2/3", 0.572]]}}, "notes_on_the_results": {"notes": ["Relaxed Ti₃GeC₂: space group P6_3/mmc, 12 atoms in the primitive cell, 12.58 Å³ per atom, 5.29 g/cm³", "Neighbours: Ti1 has 6 C at 2.21 Å and 12 Ti (6 at 2.98 and 6 at 3.12 Å) [TiC₆ octahedron]. Ti2 has 3 C at 2.10 Å, 3 Ge at 2.77 Å and 9 Ti (3 at 2.98 and 6 at 3.12 Å). Ge has 6 Ti at 2.77 Å and 6 Ge at 3.12 Å [anticuboctahedron]. C has 6 Ti (3 at 2.10 and 3 at 2.21 Å) [CTi₆ octahedron, angles 87 to 96°].", "Formation energy: −0.797 eV per atom, from hcp Ti (space group P6_3/mmc), Ge (space group Fd-3m) and graphite (space group P6_3/mmc).", "Magnetism: no moments. No lower state came from starting with parallel spins.", "Band gap (rVV10): none, so it is a metal. The density of states at the Fermi level, averaged over about 0.1 eV, is 0.32 per eV per atom."]}, "run_times": {"this_calculation": ["VASP, rVV10 single point, 4 runs (12 atoms): from 69 s (200 k-points, light settings) to 2.0 min (507 k-points) on 16 vCPUs, summing to 6.3 min.", "The learned potential PET-OMat, finite-difference Hessian to precondition DFT's relaxation, 2 runs (12 atoms): 7 to 8 s each on 4 vCPUs (Intel Xeon).", "VASP, rVV10 relaxation, 2 runs (12 atoms): 5.1 min (507 k-points, 3 steps) and 5.8 min (200 k-points, 4 steps) on 16 vCPUs (AMD EPYC).", "VASP, rVV10 single point with band energies (12 atoms, 507 k-points, bands at 90 k-points): 2.8 min on 16 vCPUs (AMD EPYC).", "Together these used 5.4 vCPU-hours."]}}